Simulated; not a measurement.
{"material": "amorphous Dy₀.₆Ba₀.₄O₁.₃ on 4H-SiC", "family": "amorphous insulators on GaN and silicon carbide", "design": {"channel": "4H-SiC", "host": "Dy", "guest": "Ba", "share": 0.4, "nitrogen": 0}, "what": "one cell of amorphous Dy₀.₆Ba₀.₄O₁.₃", "formula": "Ba16Dy24O52", "method": "Quenched from the melt with the learned potential PET-MAD, which also gave the vibrations, and relaxed with its cell in r²SCAN (our DFT code). The gap with vibrations is from one snapshot, so its difference from the gap at rest is noisy. A gap is at Γ. It passes over one filled level for every 20 anions, and up to as many empty ones that are spread over fewer than ten atoms. The optical permittivity is from r²SCAN in VASP.", "check_against_measurements": {"summary": "Barriers for holes were compared with 18 photoemission values from three groups, mostly of simple oxides on GaN. A change of insulator within one group's values was 0.63 eV off, against 1.03 eV for predicting no change, but among the metal oxides alone it was hardly better than predicting no change. Barriers for electrons failed the same check (1.6 eV off, no better than no change), and oxynitrides, the interface's own dipole and the other properties are unchecked.", "properties": {"barrier for holes": {"bar": "missed, with an error in a change of 0.63 eV, where 0.5 was allowed and predicting no change gives 1.03", "least_change_taken_as_resolved": "0.65 eV"}}, "failed": {"barrier for electrons": "an error in a change of 1.63 eV, against a bar of 0.50 and 1.60 for predicting no change"}}, "known_limit": "Against 12 measured cases on GaN and SiC, ten of this method's conduction edges were within about 0.8 eV, as often high as low. MgO's was about 3 eV too low, and that of an oxide of Al and Ti 1.5 eV too high. So a change in the barrier for electrons between insulators was no better than predicting none. Where our DFT code holds a lanthanide's 4f shell in the core, it uses pslibrary's PAW files with an added f projector. That projector was set by agreement with VASP, so a repeat in VASP isn't wholly independent.", "caveats": ["The learned potential treated Dy as Y. DFT has Dy with its 4f shell in the core, so the edges leave out any 4f levels.", "By our own rule, a cell is partly crystallised if its cations' strongest Bragg peak is over half a perfect crystal's. Glassy ones have 0.15 to 0.4 of it, and some lie between.", "The hybrid's gaps of these glasses can miss those of real films by about 2 eV either way. Silica's is 9.9 eV against a measured 8.9 (Afanas'ev and Stesmans, 2000), and MgO's barriers on GaN are 2.3 eV for holes and 0.1 for electrons, against a measured 1.2 and 2.8 (Supardan and colleagues, 2019)."], "quench_ps": 13.8, "partly_crystallised": false, "density_g_cm3": 6.644, "optical_permittivity_zz": 3.629, "gap_ev": {"r2scan": 3.095, "hse06": 4.023, "dielectric_dependent_pbe0": 4.966, "dielectric_dependent_pbe0_with_vibrations": 4.757}, "cations": {"Ba": {"anions_around": 5.375, "median_bond_angstrom": 2.698}, "Dy": {"anions_around": 5.583, "median_bond_angstrom": 2.254}}, "largest_force_left_ev_angstrom": 0.026, "structure_from_learned_potential": {"lattice_angstrom": [[12.092, 0.0, 0.0], [0.0, 12.092, 0.0], [0.0, 0.0, 12.092]], "sites_fractional": [["Dy", 0.8747, 0.6839, 0.0308], ["Dy", 0.2368, 0.521, 0.1924], ["O", 0.8348, 0.3236, 0.6859], ["O", 0.4591, 0.1937, 0.9046], ["Ba", 0.1558, 0.8104, 0.5043], ["O", 0.0497, 0.6598, 0.9679], ["Dy", 0.5934, 0.1319, 0.0019], ["O", 0.0217, 0.3637, 0.4836], ["Ba", 0.5442, 0.592, 0.0238], ["Dy", 0.2747, 0.3447, 0.7086], ["O", 0.9429, 0.7395, 0.1896], ["O", 0.5469, 0.6125, 0.5265], ["Ba", 0.1162, 0.8269, 0.1021], ["Dy", 0.067, 0.192, 0.8468], ["O", 0.9073, 0.1769, 0.2269], ["O", 0.6821, 0.0397, 0.6534], ["O", 0.7436, 0.9449, 0.1781], ["Ba", 0.3541, 0.5289, 0.4703], ["O", 0.7114, 0.8028, 0.4472], ["O", 0.1248, 0.2474, 0.654], ["Dy", 0.8325, 0.4732, 0.7913], ["O", 0.3518, 0.7491, 0.4443], ["O", 0.9904, 0.288, 0.9853], ["O", 0.2373, 0.244, 0.8591], ["O", 0.7071, 0.7041, 0.1225], ["O", 0.0388, 0.4842, 0.1752], ["O", 0.6095, 0.3925, 0.3666], ["O", 0.214, 0.5007, 0.6263], ["Dy", 0.7469, 0.1664, 0.7622], ["O", 0.0808, 0.0131, 0.1892], ["Ba", 0.9046, 0.045, 0.0513], ["Dy", 0.6688, 0.8664, 0.0236], ["Dy", 0.0415, 0.4736, 0.9794], ["Dy", 0.264, 0.0637, 0.242], ["Ba", 0.6727, 0.4305, 0.5679], ["Ba", 0.5007, 0.123, 0.5585], ["O", 0.6283, 0.1786, 0.1739], ["O", 0.0258, 0.4788, 0.7908], ["O", 0.0267, 0.6447, 0.4853], ["Dy", 0.7952, 0.8058, 0.2775], ["O", 0.9189, 0.8893, 0.4009], ["Dy", 0.0322, 0.5008, 0.5991], ["Dy", 0.5664, 0.0038, 0.2522], ["O", 0.3925, 0.4369, 0.818], ["O", 0.8532, 0.563, 0.6343], ["O", 0.9269, 0.1174, 0.748], ["O", 0.4067, 0.5966, 0.2016], ["O", 0.828, 0.6279, 0.3599], ["O", 0.8842, 0.116, 0.4783], ["Dy", 0.0006, 0.6104, 0.3013], ["Ba", 0.3129, 0.0409, 0.9505], ["O", 0.2913, 0.1917, 0.1124], ["O", 0.8531, 0.5097, 0.972], ["O", 0.7065, 0.2611, 0.9148], ["O", 0.6009, 0.765, 0.8845], ["O", 0.819, 0.8432, 0.6536], ["O", 0.2989, 0.9033, 0.1725], ["Dy", 0.3625, 0.7637, 0.2647], ["O", 0.6013, 0.2658, 0.6844], ["Ba", 0.9836, 0.8958, 0.7899], ["Dy", 0.5565, 0.3493, 0.8383], ["O", 0.3461, 0.2973, 0.551], ["Ba", 0.0888, 0.2729, 0.1794], ["Ba", 0.7942, 0.3377, 0.0821], ["Dy", 0.7764, 0.9702, 0.5133], ["O", 0.1798, 0.677, 0.262], ["Dy", 0.3417, 0.3253, 0.9811], ["O", 0.4209, 0.0962, 0.3226], ["O", 0.6959, 0.0186, 0.8943], ["O", 0.1388, 0.7853, 0.7001], ["Dy", 0.9564, 0.2262, 0.5977], ["O", 0.0969, 0.0325, 0.9188], ["Ba", 0.6268, 0.5872, 0.3124], ["O", 0.8485, 0.8433, 0.9593], ["Dy", 0.6711, 0.8885, 0.7561], ["O", 0.5276, 0.9774, 0.0667], ["O", 0.2487, 0.3931, 0.3213], ["O", 0.5313, 0.8442, 0.6532], ["O", 0.1488, 0.1293, 0.3815], ["Dy", 0.8523, 0.7078, 0.5283], ["Ba", 0.7452, 0.2238, 0.349], ["Dy", 0.987, 0.0512, 0.3362], ["Ba", 0.5054, 0.6438, 0.7379], ["O", 0.5285, 0.8257, 0.2995], ["Ba", 0.4631, 0.2986, 0.2469], ["O", 0.5114, 0.3875, 0.0337], ["O", 0.2217, 0.456, 0.0259], ["O", 0.6467, 0.0488, 0.4131], ["Dy", 0.5317, 0.7894, 0.4853], ["Ba", 0.1911, 0.6305, 0.809], ["O", 0.6488, 0.5002, 0.7931], ["Dy", 0.1893, 0.2846, 0.4618]]}, "structure_after_r2scan": {"lattice_angstrom": [[12.148, -0.059, 0.051], [-0.059, 11.836, 0.301], [0.051, 0.301, 12.052]], "sites_fractional": [["Dy", 0.8676, 0.6907, 0.0224], ["Dy", 0.2335, 0.5217, 0.191], ["O", 0.8411, 0.3206, 0.6804], ["O", 0.4569, 0.1973, 0.9021], ["Ba", 0.1585, 0.8122, 0.4935], ["O", 0.0422, 0.6738, 0.9549], ["Dy", 0.591, 0.1467, 0.0071], ["O", 0.0244, 0.3541, 0.4837], ["Ba", 0.5454, 0.5908, 0.0252], ["Dy", 0.2763, 0.3399, 0.7087], ["O", 0.9407, 0.7479, 0.1788], ["O", 0.5413, 0.6133, 0.5244], ["Ba", 0.1174, 0.8375, 0.0924], ["Dy", 0.0661, 0.1926, 0.8531], ["O", 0.9046, 0.1752, 0.2288], ["O", 0.6957, 0.0392, 0.6603], ["O", 0.7419, 0.9483, 0.1709], ["Ba", 0.3538, 0.526, 0.4687], ["O", 0.713, 0.7944, 0.4442], ["O", 0.1252, 0.2404, 0.6611], ["Dy", 0.8311, 0.4638, 0.7946], ["O", 0.3542, 0.7554, 0.44], ["O", 0.9874, 0.2894, 0.9885], ["O", 0.2355, 0.2439, 0.8668], ["O", 0.7062, 0.7034, 0.1223], ["O", 0.0386, 0.4887, 0.1742], ["O", 0.6132, 0.3891, 0.3658], ["O", 0.2112, 0.4954, 0.6249], ["Dy", 0.7477, 0.1685, 0.7688], ["O", 0.0838, 0.018, 0.1912], ["Ba", 0.8971, 0.0519, 0.0498], ["Dy", 0.6535, 0.8724, 0.0275], ["Dy", 0.038, 0.4817, 0.9786], ["Dy", 0.2644, 0.0625, 0.2459], ["Ba", 0.6776, 0.436, 0.5653], ["Ba", 0.5068, 0.115, 0.5703], ["O", 0.6299, 0.1822, 0.1809], ["O", 0.0237, 0.4752, 0.7924], ["O", 0.0294, 0.6398, 0.4821], ["Dy", 0.7953, 0.8053, 0.2745], ["O", 0.9184, 0.8793, 0.399], ["Dy", 0.0294, 0.4896, 0.5994], ["Dy", 0.5657, 0.0078, 0.2551], ["O", 0.3916, 0.4413, 0.8142], ["O", 0.8563, 0.5573, 0.6348], ["O", 0.9263, 0.1133, 0.762], ["O", 0.4047, 0.5943, 0.2008], ["O", 0.8301, 0.6226, 0.3576], ["O", 0.8879, 0.1051, 0.4824], ["Dy", 0.0014, 0.6144, 0.2969], ["Ba", 0.3192, 0.0394, 0.9563], ["O", 0.2947, 0.1969, 0.1178], ["O", 0.8519, 0.5147, 0.9718], ["O", 0.7123, 0.2765, 0.9133], ["O", 0.5772, 0.7729, 0.8934], ["O", 0.8242, 0.8339, 0.6543], ["O", 0.2994, 0.9075, 0.1672], ["Dy", 0.3644, 0.7641, 0.2603], ["O", 0.6035, 0.2668, 0.6876], ["Ba", 0.9915, 0.8895, 0.7881], ["Dy", 0.5554, 0.3553, 0.8347], ["O", 0.3464, 0.2914, 0.5534], ["Ba", 0.0895, 0.2705, 0.1776], ["Ba", 0.7914, 0.3432, 0.0909], ["Dy", 0.7739, 0.9608, 0.5181], ["O", 0.1814, 0.6786, 0.2602], ["Dy", 0.34, 0.3304, 0.9806], ["O", 0.4199, 0.0902, 0.3275], ["O", 0.6887, 0.0288, 0.9032], ["O", 0.1496, 0.7932, 0.6918], ["Dy", 0.9576, 0.2137, 0.6019], ["O", 0.094, 0.0259, 0.9277], ["Ba", 0.6263, 0.592, 0.3116], ["O", 0.817, 0.8379, 0.9272], ["Dy", 0.6871, 0.8839, 0.7687], ["O", 0.5198, 0.9892, 0.0725], ["O", 0.2481, 0.3881, 0.3211], ["O", 0.5529, 0.8492, 0.6473], ["O", 0.1495, 0.12, 0.3875], ["Dy", 0.8592, 0.7056, 0.5239], ["Ba", 0.7474, 0.2223, 0.3562], ["Dy", 0.9878, 0.0467, 0.3383], ["Ba", 0.5031, 0.6506, 0.7355], ["O", 0.5337, 0.8204, 0.2904], ["Ba", 0.4612, 0.3009, 0.2524], ["O", 0.5131, 0.3793, 0.031], ["O", 0.2202, 0.4641, 0.0222], ["O", 0.6416, 0.039, 0.4194], ["Dy", 0.5344, 0.7941, 0.4809], ["Ba", 0.1936, 0.6269, 0.8], ["O", 0.6511, 0.5077, 0.7869], ["Dy", 0.1897, 0.2761, 0.4654]]}, "run_times": ["r²SCAN and HSE06 on the channel's crystal in our DFT code (8 atoms): 8 s on 16 vCPUs (Intel Xeon).", "melt, quench and vibrations of the glass with PET-MAD, 6 runs (92 atoms): 1,595 to 1,650 s each on 4 vCPUs (AMD EPYC).", "r²SCAN relaxation of the glass in our DFT code, 6 runs (92 atoms): 220 to 432 s each on 16 vCPUs (Intel Xeon).", "levels of the glass in our DFT code, once with HSE06 and twice with dielectric-dependent PBE0, 6 runs (92 atoms): 389 to 775 s each on 16 vCPUs (Intel Xeon).", "melt and quench of the insulator on the channel with PET-MAD, 10 runs (272 atoms): 1,109 to 1,597 s each on 16 vCPUs (AMD EPYC).", "r²SCAN relaxation of the stack in our DFT code, 10 runs (368 atoms): 346 to 741 s each on 16 vCPUs (Intel Xeon)."]}